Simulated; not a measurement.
{"formula": "TaMo2O6", "space_group": "P4_2nm", "property": "electric field gradients and quadrupole couplings", "method": {"name": "r²SCAN+U (U = 2.7 eV on Mo)", "program": "dft", "known_error": "In our tests on 74 crystals, none a known magnet or with a U, 83 quadrupole couplings lay typically 10% from the measured ones, but small ones can be far off, and in four salts with nearly degenerate d orbitals Fe's Mössbauer splittings were mostly 1.6 to 3 times too large."}, "notes": ["The gradients are for atoms at rest. Vzz is the tensor's principal value of largest size. A coupling is the size of eQVzz/h, for the isotope's tabulated quadrupole moment Q (Stone, IAEA, INDC(NDS)-0833, 2021). A site's number counts its element's sites in the structure's order.", "Spin–orbit coupling is left out, which can move the gradients at and beside Ta. In our tests it moved some heavy elements' by next to nothing, and Bi's in Bi₂Se₃ by over half.", "The gradients are those of the magnetic state, whose order, uneven filling of the orbitals or slight distortion can give a site a gradient or an asymmetry that the structure's symmetry forbids. Where it makes a site's atoms differ, the largest is given. An NQR line leaves out the hyperfine field of that order, which would split it.", "The remaining notes are on the crystal's structure and ground state.", "The gap in r²SCAN+U may be too narrow, but a U on Mo or W can also open a gap in a crystal that is really a metal.", "r²SCAN+U can choose the wrong magnetic order, or give one to a crystal that really has none.", "With a U, an order of the d orbitals can distort a crystal far more than it really does."], "caution": "Some of these results are doubtful; see the notes after them.", "values": {"sites": {"Ta": {"Vzz_1e21_V_per_m2": 15.2, "asymmetry": 0.36, "isotope": "181Ta", "quadrupole_coupling_size_MHz": 1167, "highest_NQR_line_MHz": 247}, "Mo1": {"Vzz_1e21_V_per_m2": -13.3, "asymmetry": 0.72, "isotope": "95Mo", "quadrupole_coupling_size_MHz": 7.07, "highest_NQR_line_MHz": 1.96}, "Mo2": {"Vzz_1e21_V_per_m2": -3.27, "asymmetry": 0.39, "isotope": "95Mo", "quadrupole_coupling_size_MHz": 1.74, "highest_NQR_line_MHz": 0.508}, "O1": {"Vzz_1e21_V_per_m2": 3.64, "asymmetry": 0.95, "Vzz_axis": "at 81° to its shortest bond (to Ta)", "isotope": "17O", "quadrupole_coupling_size_MHz": 2.25, "highest_NQR_line_MHz": 0.601}, "O2": {"Vzz_1e21_V_per_m2": 3.47, "asymmetry": 0.56, "Vzz_axis": "at 22° to its shortest bond (to Mo)", "isotope": "17O", "quadrupole_coupling_size_MHz": 2.15, "highest_NQR_line_MHz": 0.611}, "O3": {"Vzz_1e21_V_per_m2": -3.96, "asymmetry": 0.12, "Vzz_axis": "at right angles to c", "isotope": "17O", "quadrupole_coupling_size_MHz": 2.45, "highest_NQR_line_MHz": 0.733}}}, "structure": {"cell": {"a": 4.763, "c": 9.396}, "sites": [["Ta", "2a", 0, 0, 0], ["Mo", "2a", 0, 0, 0.3331], ["Mo", "2a", 0, 0, 0.664], ["O", "4c", 0.1898, 0.1898, 0.1588], ["O", "4c", 0.2012, 0.2012, 0.8394], ["O", "4c", 0.2064, 0.2064, 0.4931]], "relaxed_in": "r²SCAN+U (U = 2.7 eV on Mo)", "starting_structure": "a calculated one from the Alexandria database"}, "ground_state": {"method": "r²SCAN+U", "program": "dft", "energy_above_hull_meV_per_atom": 16, "magnetic_order": "antiferromagnetic"}, "notes_on_the_results": {"notes": ["By Löwdin's projections, O1's p orbital along the axis of Vzz holds 1.61 electrons, and the two across it 1.69 each on average; O2's p orbital along the axis of Vzz holds 1.61 electrons, and the two across it 1.69 each on average; O3's p orbital along the axis of Vzz holds 1.73 electrons, and the two across it 1.64 each on average. These counts move charge from anions to cations, so they compare only between sites with like neighbours, and to about 0.03 electron. In our tests an imbalance of under 0.2 electron followed the gradient poorly.", "Where the asymmetry is near 1, Vzz's sign and axis say little.", "The remaining notes are on the crystal's structure and ground state.", "The crystal's relaxation began in space group P4_2/mnm with 18 atoms in the primitive cell, and didn't keep that symmetry.", "The electrons with a U may settle in several states, and this is the lowest that a search found in this cell.", "A U works against bonds between atoms of Mo or W, and favours moments in their place: in our tests with r²SCAN, it removed the pairs of MoO₂'s measured structure, and took the real La₂Mo₂O₇ from 9 to 67 meV per atom above the hull. Here such atoms have moments and lie near enough to bond, so those moments, the structure and any gap may be false, and the crystal may seem more stable than it is."]}, "run_times": {"this_property": ["r²SCAN+U single point with electric field gradients (18 atoms, 192 k-points, spin-polarised): 30 s on 16 vCPUs (AMD EPYC).", "r²SCAN+U single point (18 atoms, 192 k-points, spin-polarised): 30 s on 16 vCPUs (AMD EPYC).", "Together these used 16 vCPU-minutes."]}}